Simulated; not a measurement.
{"formula": "Sr3Ni3Zn", "space_group": "Cmcm", "property": "relaxed structure and formation energy", "method": {"name": "r²SCAN", "program": "dft", "known_error": "On alloys and other crystals with few anions or none in our tests, it missed measured formation enthalpies by 0.05 eV per atom and volumes by 1.5% on average. Its competing phases and elements may have used any of our builds. Put on one zero, their energies agreed within 0.13 meV per atom in nine of ten, but about one magnetic run in fifty ended in another state."}, "notes": ["A learned potential took the relaxation's first steps, and DFT finished it. No distortion of lower symmetry was looked for, except any that an order of spins or orbitals brings, so the crystal may be unstable against one.", "The hull is built from a list of measured and predicted phases of these elements, in the same method. Most of those were relaxed by a learned potential and then loosely by DFT, which in a few left the potential's cell as it was.", "In our tests the cohesive energies of 22 transition metals missed by 0.4 eV per atom on average, and a compound carries its elements' errors in proportion.", "The states at the Fermi level are averaged over about 0.1 eV.", "A label such as Sr1 counts that element's sites, in the structure's order.", "The formation energy is relative to fcc Sr (ferromagnetic in r²SCAN, unlike the real metal; the moments lower that metal by about 8 meV per Sr atom), ferromagnetic fcc Ni and hcp Zn.", "Our list of phases has no other structure of this formula, so none was compared."], "values": {"formation_energy_eV_per_atom": -0.032, "energy_above_hull_meV_per_atom": 76, "cohesive_energy_eV_per_atom": 3.01, "band_gap_eV": 0.0, "states_at_fermi_level_per_eV_per_atom": 0.59, "unenhanced_sommerfeld_coefficient_mJ_per_K2_per_mol_of_atoms": 1.39, "density_g_per_cm3": 5.28, "volume_Å3_per_atom": 22.64, "magnetic_order": "none", "dimensions_of_bonding": 3, "is_polar": false, "nearest_neighbours_Å": {"Ni–Ni": 2.49, "Ni–Zn": 2.51, "Sr–Ni": 2.87}, "neighbours": {"Sr1": "7 Ni (2 at 2.87, 4 at 3.23 and 1 at 3.61 Å, the nearest two 98° apart), 2 Zn at 3.33 Å and 6 Sr (2 at 3.67 and 4 at 3.74 Å)", "Sr2": "6 Ni (1 at 3.11, 2 at 3.15 and 3 at 3.19 Å), 3 Zn (1 at 3.29 and 2 at 3.61 Å) and 6 Sr at 3.59 to 3.83 Å", "Ni1": "2 Ni at 2.49 Å (129° apart) and 7 Sr (2 at 2.87, 4 at 3.15 and 1 at 3.61 Å)", "Ni2": "2 Ni at 2.49 and 2.52 Å, 2 Zn at 2.51 Å and 6 Sr (1 at 3.11, 3 at 3.19 and 2 at 3.23 Å)", "Zn": "4 Ni at 2.51 Å and 8 Sr (2 at 3.29, 2 at 3.33 and 4 at 3.61 Å) [icosahedron]"}, "lowest_mixture_of_other_formulas": [{"formula": "SrNi2Zn", "space_group": "R-3m", "share_of_atoms": 0.571, "formation_energy_eV_per_atom": -0.17, "structure_is_from": "OQMD"}, {"formula": "Sr2Ni3", "space_group": "P-3m1", "share_of_atoms": 0.238, "formation_energy_eV_per_atom": -0.048, "structure_is_from": "OQMD"}, {"formula": "Sr", "share_of_atoms": 0.191}], "energy_above_that_mixture_meV_per_atom": 76}, "structure": {"cell": {"a": 4.34, "b": 10.981, "c": 13.302}, "sites": [["Sr", "4c", 0, 0.0137, 0.25], ["Sr", "8f", 0, 0.271, 0.606], ["Ni", "4c", 0, 0.3426, 0.25], ["Ni", "8f", 0, 0.4403, 0.081], ["Zn", "4a", 0, 0, 0]], "relaxed_in": "r²SCAN", "before_relaxation": {"source": "a calculated one from the Alexandria database", "space_group": "Cmcm", "cell": {"a": 4.371, "b": 11.03, "c": 13.462}, "sites": [["Sr", "4c", 0, 0.0127, 0.25], ["Sr", "8f", 0, 0.2729, 0.606], ["Ni", "4c", 0, 0.3362, 0.25], ["Ni", "8f", 0, 0.439, 0.0824], ["Zn", "4a", 0, 0, 0]]}}, "notes_on_the_results": {"notes": ["No lower state came from starting with parallel or opposed spins."]}, "run_times": {"relaxation_and_ground_state": ["The learned potential PET-OMat, first guess at the structure, which DFT may not use (14 atoms): 11 s on 4 vCPUs (AMD EPYC).", "r²SCAN single point, 8 runs (14 atoms): from 17 s (96 k-points, light settings) to 45 s (96 k-points, spin-polarised, light settings) on 4 vCPUs, summing to 4.1 min.", "r²SCAN single point, 3 runs: from 14 s (14 atoms, 324 k-points) to 21 s (28 atoms, 48 k-points, spin-polarised, light settings) on 16 vCPUs, summing to 54 s.", "r²SCAN relaxation (14 atoms, 180 k-points, 4 steps): 14 s on 16 vCPUs (AMD EPYC).", "r²SCAN single point with band energies (14 atoms, 180 k-points, bands at 150 k-points): 22 s on 16 vCPUs (AMD EPYC).", "Together these used 41 vCPU-minutes."]}}